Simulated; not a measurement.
{"formula": "Rb2K3NaBr6", "space_group": "C2/m", "property": "effective masses", "method": {"name": "r²SCAN+rVV10 without spin–orbit coupling or phonons, as the bare bands' conductivity masses, averaged over each edge's carriers at 300 K", "program": "The DFT code and BoltzTraP2 26.3.1", "known_error": "We have no test on bands as narrow as its holes', whose masses depend strongly on the functional, and whose real carriers often hop as small polarons, while in our tests the electrons' masses of 12 semiconductors were 8% off HSE06's."}, "notes": ["A carrier's mass is the harmonic mean over directions.", "The distance to the next band is the least at one k-point, among the states within 0.1 eV of the edge.", "The remaining notes are on the crystal's structure and ground state.", "The gap of a halide in r²SCAN+rVV10 is typically 25 to 35% too narrow, by our tests."], "structure": {"cell": {"a": 8.054, "b": 13.931, "c": 7.993, "beta": 109.68}, "sites": [["Rb", "4g", 0, 0.1657, 0], ["K", "2c", 0, 0, 0.5], ["K", "4h", 0, 0.3291, 0.5], ["Na", "2b", 0, 0.5, 0], ["Br", "4i", 0.2748, 0, 0.248], ["Br", "8j", 0.2388, 0.3441, 0.2495]], "relaxed_in": "r²SCAN+rVV10", "starting_structure": "a calculated one from the Alexandria database"}, "values": {"electron_mass_mₑ": 0.38, "electron_masses_by_direction_mₑ": {"along b": 0.39, "across that direction": 0.38}, "electron_density_of_states_mass_mₑ": 0.38, "effective_density_of_conduction_states_at_300_K_per_cm3": 5.8e+18, "conduction_bottom_at": "Γ", "distance_to_the_next_conduction_band_eV": 1.97, "hole_mass_mₑ": 3.6, "hole_masses_by_direction_mₑ": {"at 2° from [101]": 3.1, "along b": 3.7, "at 2° from [10−1]": 4.1}, "hole_density_of_states_mass_mₑ": 4.5, "effective_density_of_valence_states_at_300_K_per_cm3": 2.4e+20, "valence_top_at": "Γ", "distance_to_the_next_valence_band_eV": 0.0}, "ground_state": {"method": "r²SCAN+rVV10", "program": "dft", "energy_above_hull_meV_per_atom": 21, "magnetic_order": "none"}, "run_times": {"this_property": ["r²SCAN+rVV10 single point with band energies, 5 runs (12 atoms, 3×3×3 k-mesh): from 9 s (bands at 46 k-points) to 29 s (bands at 320 k-points) on 16 vCPUs (Intel Xeon), summing to 90 s.", "r²SCAN+rVV10 single point with band energies (12 atoms, 3×3×3 k-mesh, bands at 14 k-points): 15 s on 4 vCPUs (Intel Xeon).", "BoltzTraP2, band interpolation and Boltzmann transport (12 atoms, 13 bands, 440 irreducible k-points): 22 s on 4 vCPUs (AMD EPYC).", "Together these used 26 vCPU-minutes."]}}